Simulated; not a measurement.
{"formula": "Ac3Ni2GaO9", "space_group": "P-3m1", "property": "magnetic ground state among collinear orders", "method": {"name": "r²SCAN+U (U = 2.4 eV on Ni)", "program": "dft", "known_error": "On oxides and halides with a U in our tests, it told rightly whether a magnet has a net moment or is an antiferromagnet in 158 of 184, missed measured ordered moments by 0.3 μB on average, and gave an order to 10 of 11 that really have none."}, "notes": ["The moments are spins alone, and a site's is that within a sphere whose radius is about 0.4 of its atom's shortest bond.", "A label such as O1 counts that element's sites, in the structure's order.", "The values with spin–orbit coupling rest on a further run, with no atom moved and the spins started along c. All the others leave it out.", "The polarisation is averaged over about 0.1 eV."], "caution": "Some of these results are doubtful; see the notes after them.", "values": {"magnetic_order": "ferromagnetic", "kind_of_order_is_decided_in_this_method": true, "net_moment_μB_per_formula_unit": 2.0, "magnetisation_T": 0.13, "site_moments_μB": {"Ni": 1.21, "O1": -0.13}, "spin_polarisation_at_fermi_level_percent": 100, "whole_band_gap_of_the_insulating_spin_eV": 2.67, "with_spin_orbit": {"sizes_of_spin_moments_μB": {"Ni": 1.21}, "net_spin_moment_μB_per_formula_unit": 2.0}, "without_it_on_the_same_k_points": {"sizes_of_spin_moments_μB": {"Ni": 1.21}, "net_spin_moment_μB_per_formula_unit": 2.0}, "list_of_orders": [{"order": "parallel spins", "energy_meV_per_magnetic_atom": 0}, {"order": "spins opposed in none of the Ni–Ni pairs at 3.92 Å and 1/3 at 5.54 Å", "energy_meV_per_magnetic_atom": 16.3}, {"order": "spins opposed in 1/6 of the Ni–Ni pairs at 3.92 Å and 1/3 at 5.54 Å", "energy_meV_per_magnetic_atom": 55}, {"order": "spins opposed in 1/3 of the Ni–Ni pairs at 3.92 Å and 5/9 at 5.54 Å", "energy_meV_per_magnetic_atom": 104}, {"order": "spins opposed in all of the Ni–Ni pairs at 3.92 Å and none at 5.54 Å", "energy_meV_per_magnetic_atom": 338}]}, "structure": {"cell": {"a": 5.546, "c": 6.778}, "sites": [["Ni", "2d", "1/3", "2/3", 0.3329], ["Ga", "1a", 0, 0, 0], ["Ac", "1b", 0, 0, 0.5], ["Ac", "2d", "1/3", "2/3", 0.8316], ["O", "3f", 0.5, 0, 0.5], ["O", "6i", 0.1665, 0.8335, 0.1672]], "relaxed_in": "r²SCAN+U (U = 2.4 eV on Ni)", "starting_structure": "a calculated one from the Alexandria database"}, "ground_state": {"method": "r²SCAN+U", "program": "dft", "energy_above_hull_meV_per_atom": 12}, "notes_on_the_results": {"notes": ["By their coarse meshes of k-points, the list's energies can be several meV off.", "The pairs that O bridges at over 140° are Ni–O–Ni at 3.92 Å (180°).", "This is the lowest state found from ten collinear starts. The list's distances and energies, per Ni, are from rougher runs with fewer k-points, on the structure relaxed from parallel spins. With the two compared states relaxed and with the full k-points, the best other state lies 22 meV per Ni higher. The list leaves out further states, from +118 up.", "The Ni ions lie on a symmetry axis and, by a rough count from the net moment, may have their d level partly filled, and no run started from a Jahn–Teller distortion that alternates from ion to ion. So r²SCAN+U could have missed a gap that needs such a distortion, or an order of the orbitals or charges.", "The electrons with a U may settle in several states, and this is the lowest that a search found in this cell.", "The ground state's Fermi level lies about 1.5 eV below a gap of about 0.5 eV, with 2 holes between them for every 15 atoms. It is a half-metal, with its gap in the minority spin.", "The crystal comes out as a metal with its U, which suits insulators: a U favours moments, and an order of charges or orbitals that would open a gap can be missed."]}}